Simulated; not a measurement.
{"formula": "Ag6ZnSb", "space_group": "P4/mmm", "property": "relaxed structure and formation energy", "method": {"name": "r²SCAN", "program": "dft", "known_error": "On alloys and other crystals with few anions or none in our tests, it missed measured formation enthalpies by 0.05 eV per atom and volumes by 1.5% on average. Its competing phases and elements may have used any of our builds. Put on one zero, their energies agreed within 0.13 meV per atom in nine of ten, but about one magnetic run in fifty ended in another state."}, "notes": ["A learned potential took the relaxation's first steps, and DFT finished it. No distortion of lower symmetry was looked for, except any that an order of spins or orbitals brings, so the crystal may be unstable against one.", "The values with spin–orbit coupling rest on a further run, with no atom moved. All the others leave it out.", "The hull is built from a list of measured and predicted phases of these elements, in the same method. Most of those were relaxed by a learned potential and then loosely by DFT, which in a few left the potential's cell as it was.", "In our tests the cohesive energies of 22 transition metals missed by 0.4 eV per atom on average, and a compound carries its elements' errors in proportion.", "The states at the Fermi level are averaged over about 0.1 eV.", "A label such as Ag1 counts that element's sites, in the structure's order.", "The formation energy is relative to fcc Ag, hcp Zn and rhombohedral Sb.", "Our list of phases has no other structure of this formula, so none was compared."], "values": {"formation_energy_eV_per_atom": 0.044, "energy_above_hull_meV_per_atom": 70, "cohesive_energy_eV_per_atom": 2.61, "band_gap_eV": 0.0, "states_at_fermi_level_per_eV_per_atom": 0.3, "unenhanced_sommerfeld_coefficient_mJ_per_K2_per_mol_of_atoms": 0.72, "density_g_per_cm3": 9.65, "volume_Å3_per_atom": 17.95, "magnetic_order": "none", "formation_energy_with_spin_orbit_eV_per_atom": 0.046, "band_gap_with_spin_orbit_eV": 0.0, "states_at_fermi_level_with_spin_orbit_per_eV_per_atom": 0.31, "dimensions_of_bonding": 3, "is_polar": false, "nearest_neighbours_Å": {"Ag–Ag": 2.81, "Ag–Zn": 2.88, "Ag–Sb": 2.93}, "neighbours": {"Ag1": "2 Zn at 2.93 Å, 2 Sb at 2.93 Å and 8 Ag at 2.95 Å [cuboctahedron]", "Ag2": "8 Ag (2 at 2.81, 4 at 2.95 and 2 at 3.05 Å), 2 Zn at 2.88 Å and 2 Sb at 3.01 Å [cuboctahedron]", "Zn": "12 Ag (8 at 2.88 and 4 at 2.93 Å) [cuboctahedron]", "Sb": "12 Ag (4 at 2.93 and 8 at 3.01 Å) [cuboctahedron]"}, "lowest_mixture_of_other_formulas": [{"formula": "Ag", "share_of_atoms": 0.625}, {"formula": "Ag2Zn", "space_group": "P-62m", "share_of_atoms": 0.188, "formation_energy_eV_per_atom": -0.038, "structure_is_from": "Alexandria"}, {"formula": "ZnSb2", "space_group": "P2_1/c", "share_of_atoms": 0.188, "formation_energy_eV_per_atom": -0.097, "structure_is_by_analogy": true}], "energy_above_that_mixture_meV_per_atom": 70}, "structure": {"cell": {"a": 5.859, "c": 4.184}, "sites": [["Ag", "2e", 0, 0.5, 0.5], ["Ag", "4j", 0.2397, 0.2397, 0], ["Zn", "1b", 0, 0, 0.5], ["Sb", "1d", 0.5, 0.5, 0.5]], "relaxed_in": "r²SCAN", "before_relaxation": {"source": "a calculated one from the Alexandria database", "space_group": "P4/mmm", "cell": {"a": 6.086, "c": 3.987}, "sites": [["Ag", "2e", 0, 0.5, 0.5], ["Ag", "4j", 0.2378, 0.2378, 0], ["Zn", "1b", 0, 0, 0.5], ["Sb", "1d", 0.5, 0.5, 0.5]]}}, "notes_on_the_results": {"notes": ["No lower state came from starting with parallel or opposed spins."]}, "run_times": {"relaxation_and_ground_state": ["The learned potential PET-MAD, first guess at the structure, which DFT may not use (8 atoms): 14 s on 4 vCPUs (AMD EPYC).", "r²SCAN single point, 11 runs: from 7 s (8 atoms, 320 k-points, light settings) to 33 s (16 atoms, 108 k-points, spin-polarised, light settings) on 4 vCPUs, summing to 2.7 min.", "r²SCAN single point (16 atoms, 160 k-points, spin-polarised, light settings): 14 s on 16 vCPUs (AMD EPYC).", "r²SCAN relaxation (8 atoms, 250 k-points, 5 steps): 17 s on 4 vCPUs (Intel Xeon).", "r²SCAN relaxation (8 atoms, 588 k-points, 6 steps): 11 s on 16 vCPUs (AMD EPYC).", "r²SCAN single point with band energies (8 atoms, 300 k-points, bands at 163 k-points): 12 s on 4 vCPUs (AMD EPYC).", "r²SCAN single point with density of states (8 atoms, 175 k-points, 1,400-point k-mesh for the density of states): 14 s on 4 vCPUs (Intel Xeon).", "r²SCAN+SOC single point with density of states (8 atoms, 175 k-points, 1,400-point k-mesh for the density of states): 20 s on 16 vCPUs (AMD EPYC).", "Together these used 27 vCPU-minutes."]}}